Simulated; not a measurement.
{"formula": "Rh6IrCu", "space_group": "P4/mmm", "property": "Mössbauer parameters", "of": {"nucleus": "193Ir"}, "method": {"name": "r²SCAN", "program": "dft", "known_error": "These runs use's own PAW data, which differ from the ground state's."}, "notes": ["Spin–orbit coupling is left out, which can move the gradients at and beside Ir. In our tests it moved some heavy elements' by next to nothing, and Bi's in Bi₂Se₃ by over half."], "values": {"sites": {"Ir": {"isomer_shift_mm_per_s": 0.76, "quadrupole_splitting_mm_per_s": -0.19, "Vzz_1e21_V_per_m2": -1.26, "asymmetry": 0, "Vzz_axis": "along c"}}}, "structure": {"cell": {"a": 3.792, "c": 7.548}, "sites": [["Rh", "1a", 0, 0, 0], ["Rh", "1b", 0, 0, 0.5], ["Rh", "4i", 0, 0.5, 0.2498], ["Ir", "1c", 0.5, 0.5, 0], ["Cu", "1d", 0.5, 0.5, 0.5]], "relaxed_in": "r²SCAN", "starting_structure": "a calculated one from the Alexandria database"}, "ground_state": {"method": "r²SCAN", "program": "dft", "energy_above_hull_meV_per_atom": 31, "magnetic_order": "none"}, "notes_on_the_results": {"notes": ["The parameters are for atoms at rest. Velocities are for the γ ray of 73 keV. The splitting has the sign of eQVzz, for the ground level's tabulated quadrupole moment Q of +751 mb (Stone, IAEA, INDC(NDS)-0833, 2021).", "By Löwdin's projections in the DFT code, Ir's d orbitals hold 7.78 electrons, and dxy + dx²−y² − (dxz + dyz)/2 − dz² is +0.02, with z along the axis of Vzz. These counts move charge from anions to cations, so they compare only between sites with like neighbours, and to about 0.03 electron. A positive imbalance makes Vzz more positive, but uneven p orbitals, which aren't counted, often outweigh it.", "The isomer shift is against Ir metal, from the density at the nucleus by a straight line that is fitted to the measured shifts of 7 sites. So few sites make the known error itself unsure, and five of them are complex ions, which we calculated in salts of our own choice."]}, "run_times": {"this_property": ["r²SCAN single point with electric field gradients (8 atoms, 3,584 k-points): 1.8 min on 4 vCPUs (Intel Xeon).", "r²SCAN single point with electric field gradients on a coarser k-mesh as a check (8 atoms, 1,690 k-points): 45 s on 4 vCPUs (Intel Xeon).", "r²SCAN single point (8 atoms, 810 k-points): 31 s on 4 vCPUs (Intel Xeon).", "Together these used 12 vCPU-minutes."]}}